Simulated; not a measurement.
{"formula": "PbNi2F9", "space_group": "C2", "property": "refractive index and optical absorption", "method": {"name": "r²SCAN+U by independent particles, moved to HSE06's gap, without excitons, local fields, phonons or spin–orbit coupling", "program": "dft", "known_error": "We have no test on magnets, and in our tests on 54 other crystals with direct gaps over 1.2 eV, it missed the refractive index measured below the gap by 3% on average."}, "notes": ["HSE06 can hold up moments and open a false gap in a compound that is really a metal, as many with one d electron or a mixed valence are.", "The onsets share the error of HSE06's gap. In our tests on 44 magnetic insulators of 3d metals, HSE06 missed the measured gap, mostly an edge of absorption, by 0.7 eV on average, and was usually too wide.", "The remaining notes are on the crystal's structure and ground state.", "In our tests on five chlorides and bromides, the gap in r²SCAN with a U was up to 1.5 eV too narrow. We have tested no fluoride, whose gap may be several eV too narrow.", "r²SCAN+U can choose the wrong magnetic order, or give one to a crystal that really has none.", "With a U, an order of the d orbitals can distort a crystal far more than it really does."], "caution": "Some of these results are doubtful; see the notes after them.", "values": {"refractive_index_at_long_wavelengths": 2.1, "electronic_permittivity": 4.41, "refractive_index_at_589_nm": 1.84, "refractive_index_at_589_nm_by_polarisation": {"at 3° from c": 1.69, "along b": 1.82, "nearly perpendicular to the bc plane": 2.01}, "birefringence_at_long_wavelengths": 0.35, "birefringence_at_589_nm": 0.324, "abbe_number": null, "onset_of_direct_absorption_at_1_per_μm_eV": 1.34, "onset_above_band_gap_eV": 0.0, "onset_of_direct_absorption_at_10_per_μm_eV": 1.36, "direct_absorption_at_589_nm_per_μm": 9.8, "efficiency_of_an_ideal_solar_cell_0.5_μm_thick_by_direct_absorption_percent": 33.7}, "structure": {"cell": {"a": 16.638, "b": 4.887, "c": 8.644, "beta": 120.85}, "sites": [["Pb", "4c", 0.2479, 0, 0.2463], ["Ni", "4c", 0.0717, 0.0066, 0.7388], ["Ni", "4c", 0.0738, 0.5092, 0.2403], ["F", "2a", 0, 0.6469, 0], ["F", "2b", 0, 0.1436, 0.5], ["F", "4c", 0.0038, 0.6773, 0.3196], ["F", "4c", 0.0047, 0.202, 0.1864], ["F", "4c", 0.1522, 0.8166, 0.3107], ["F", "4c", 0.1542, 0.8634, 0.9886], ["F", "4c", 0.1552, 0.3381, 0.1749], ["F", "4c", 0.1615, 0.3203, 0.8232], ["F", "4c", 0.1627, 0.8337, 0.6806], ["F", "4c", 0.1662, 0.3597, 0.4935]], "relaxed_in": "r²SCAN+U (U = 2.4 eV on Ni)", "starting_structure": "a calculated one, made by putting other elements into a structure from the Materials Project or the Crystallography Open Database and relaxing it with the learned potential PET-OMat"}, "ground_state": {"method": "r²SCAN+U", "program": "dft", "energy_above_hull_meV_per_atom": 59, "magnetic_order": "antiferromagnetic"}, "notes_on_the_results": {"notes": ["Every transition is moved up by 0.81 eV, which makes the least direct gap 1.34 eV, as in HSE06. That is also its band gap.", "The transition across r²SCAN+U's least direct gap is forbidden or nearly so: its Kane energy 2|p|²/m is under 0.01 eV. No transition at that point up to 3.0 eV higher has a mean Kane energy of 1 eV. But absorption is strong just above that gap, so the transition across the least direct gap doesn't describe the edge.", "Up to 8 eV, the mean ε₂, smoothed by 0.1 eV, has 5 peaks, of which the lowest in energy and the most prominent are 5.8 at 1.5 eV, 2.2 at 3.1 eV, 2.2 at 3.6 eV and 1.8 at 4.7 eV.", "Light of 589 nm lies above the direct gap, so the index there is the real part of a complex one, which we haven't tested and which can change fast with the wavelength. The mean index doesn't rise from 656 nm to 486, where it is 1.81 and 1.67, so it has no Abbe number.", "Sunlight (AM1.5G) offers 35.1 mA/cm² above the band gap of 1.34 eV, of which a film 500 nm thick on a mirror, with no reflection at its front, absorbs 35.1. With only the radiative loss of a perfect absorber with that gap, a film's efficiency would be 33.7%. That is as uncertain as the absorption near the edge.", "The shift exceeds the gap that it corrects, so the strength of the absorption near the edge is uncertain. Where that absorption is strong, the index is uncertain too, even at long wavelengths. In a magnet one shift for all transitions is crude, and those within an ion's own shell, which colour many such crystals, are missing. If p, d or f levels of Pb form a band edge, spin–orbit coupling mixes them, which can brighten a weak or forbidden transition, though not one that parity forbids.", "The remaining notes are on the crystal's structure and ground state.", "The crystal's relaxation began in space group P321 with 12 atoms in the primitive cell, and didn't keep that symmetry.", "Against the structure on which the magnetic orders were first compared, the lowest one's relaxation strains the crystal by up to 1.5% and shifts atoms by up to 0.12 Å.", "The ground state's band edges weren't searched for again with spin–orbit coupling, so its gap with that may be too wide."]}, "run_times": {"this_property": ["HSE06 single point with band energies (48 atoms, 15 k-points, bands at 6 k-points, spin-polarised): 5.3 min on 32 vCPUs (Intel Xeon).", "r²SCAN+U single point with independent-particle optics (48 atoms, 288 k-points, 400 bands, k·p interpolation between the k-points, spin-polarised): 9.2 min on 32 vCPUs (Intel Xeon).", "r²SCAN+U single point with independent-particle optics (48 atoms, 288 k-points, 1 k-point for the optics, 100 empty bands, spin-polarised): 37 min on 32 vCPUs (Intel Xeon).", "Together these used 28 vCPU-hours."]}}